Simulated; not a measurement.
{"material": "amorphous SiO₂/largely crystalline HfO₂ with an oxide layer of 50% La and 50% Ta", "family": "dipole layers between amorphous silica and largely crystalline hafnia", "design": {"dopant": "La", "codopant": "Ta", "share": 50}, "added_cations_1e14_per_cm2": {"La": 3.63, "Ta": 3.63}, "method": "Learned potentials made this structure. NEP89 quenched the two films, and PET-MAD relaxed them, and then, with every mass set to 25 u, melted the middle of the stack at 5000 K, held it at 3200 K for 4.5 ps, cooled it to 1400 K in 9 ps and then to 100 K, and relaxed it. r²SCAN at 500 eV (PAW, Γ point, dipole correction) then relaxed it for up to 12 steps, towards 0.12 eV/Å. Atoms tagged 0 stayed where the potentials put them, and those tagged 2 moved as one body. The undoped stacks' and crystalline oxides' values were calculated beforehand in the DFT code, with the same PAW files. A threshold shift is the vacuum step of a blank, which is the same stack with a layer of HfO₂, less this stack's.", "check_against_measurements": "This method missed its check: for six elements, differences between mean shifts were 0.32 V off, where 0.25 was allowed and predicting no change gives 0.44. That supports a large change's direction, and not its size. The other quantities are unchecked.", "limits": "There is no silicon channel, gate metal or fixed charge, and the layer was put at the interface by hand. The potentials have no explicit long-range electrostatics. PET-MAD's energies favour large dipoles more than r²SCAN's do, so it probably exaggerates differences between layers. The slab's free faces can set its gap. The melt's height is fixed by an assumed volume for each oxide, which the added thickness mostly repeats.", "note": "This is one small glass. Its step scatters from glass to glass by 0.6 to 1.2 V, depending on the layer, so only the mean of many is a prediction. A state's shares are as the DFT code divides it among the atoms, and another division would give other shares.", "zero_of_the_shifts": "The blank only adds HfO₂ to HfO₂, which should shift nothing, yet its vacuum step lies 0.26 ± 0.05 V from that of the stack with no layer, for an unknown cause. So the zero of these shifts is unsure by about that much, and those from the blank were mostly more negative than the measured ones.", "threshold_shift_of_all_cells_V": {"mean": -0.384, "standard_error": 0.066, "cells": 128, "mean_from_the_stack_with_no_layer": -0.119}, "r2SCAN": {"vacuum_step_hafnia_less_silica_eV": -1.365, "slab_gap_eV": 4.113, "highest_filled_state_shares": {"O": 0.94, "Si": 0.01, "Hf": 0.03, "Ta": 0.01, "La": 0.02}, "lowest_empty_state_shares": {"O": 0.35, "Si": 0.01, "Hf": 0.08, "Ta": 0.54, "La": 0.02}, "threshold_shift_V": 0.569, "largest_force_left_eV_per_angstrom": 0.171, "dopants": {"La": {"effective_coordination_number": 4.98, "oxygen_bond_angstrom": 2.431, "share_of_its_oxygens_on_Si": 0.53, "share_of_its_oxygens_on_Hf": 0.24}, "Ta": {"effective_coordination_number": 4.94, "oxygen_bond_angstrom": 1.94, "share_of_its_oxygens_on_Si": 0.05, "share_of_its_oxygens_on_Hf": 0.68}}, "Si_O_Si_bridges": 44, "oxygens_on_one_Si": 8, "O_O_bonds": 0}, "structure_from_the_learned_potentials": {"cell_angstrom": [10.5, 10.5, 30.0], "elements": "O Si O O Si O O O Si O O O Si Si O O Si O O Si Si Si O O O O O O O Si Si O O Si O Si Si O Si O O O O O O O Si O O Si O Si O Si O Si O O O Si O O O Si O O Si Si O O O O O O Hf O O Hf O Hf O Hf O O Hf O O O O O O Hf O O Hf Hf O O Hf O Hf O O O O O O Hf Hf Hf O Hf O Hf Hf O Hf O O O O Hf O O O Hf Hf O O Hf O O O Hf O O Hf O O O Hf O O O O Ta Ta O O O O O Ta La O O O La O La O O O La O O Ta O", "tags": "111010011110011110000000011011011100110100001000111110100110100100001011222122221211212122112121111122112111112221121122112212211222121112221221111111111111111111111111", "positions_angstrom": [[8.64, 9.117, 13.217], [9.763, 9.745, 12.247], [5.935, 6.092, 9.41], [5.727, 4.44, 7.572], [6.061, 8.128, 11.151], [9.86, 3.636, 6.172], [4.069, 10.345, 7.911], [7.52, 7.709, 10.531], [0.583, 1.823, 12.0], [6.823, 3.731, 9.828], [5.031, 7.698, 19.202], [3.89, 1.062, 5.568], [5.192, 7.603, 6.356], [5.974, 0.783, 11.136], [1.049, 5.271, 10.748], [3.204, 5.843, 9.434], [1.651, 6.308, 9.652], [2.062, 2.992, 5.921], [9.553, 6.292, 6.33], [6.739, 4.906, 8.73], [4.602, 10.347, 6.366], [10.162, 10.208, 6.798], [0.714, 2.523, 8.108], [4.682, 3.587, 5.484], [3.867, 2.398, 7.827], [6.199, 9.724, 11.392], [2.106, 1.559, 12.519], [0.279, 1.008, 6.001], [9.028, 2.398, 9.731], [8.49, 8.644, 9.632], [3.622, 2.554, 6.207], [1.723, 7.761, 10.419], [4.717, 1.223, 12.098], [7.635, 9.234, 14.506], [6.201, 0.14, 6.533], [4.479, 6.776, 9.2], [2.063, 8.401, 11.915], [0.664, 1.308, 10.468], [4.22, 1.172, 8.853], [3.148, 1.195, 10.047], [7.399, 4.626, 5.596], [4.439, 8.884, 5.658], [8.222, 4.952, 8.043], [5.248, 6.187, 5.562], [5.66, 1.137, 9.579], [1.017, 6.368, 8.038], [5.783, 4.693, 5.98], [9.318, 7.638, 8.666], [9.98, 5.961, 12.76], [0.642, 4.924, 12.344], [3.071, 9.705, 11.78], [3.21, 0.801, 11.62], [9.968, 0.825, 12.686], [8.778, 4.847, 6.497], [5.93, 7.298, 12.504], [7.301, 9.563, 7.036], [8.658, 9.953, 6.257], [0.172, 3.34, 12.215], [1.686, 4.896, 13.597], [10.303, 7.266, 7.422], [7.266, 1.635, 11.548], [10.142, 0.188, 8.352], [4.367, 7.405, 7.727], [7.891, 2.991, 10.802], [7.586, 9.566, 8.638], [0.325, 8.695, 6.768], [10.347, 1.604, 9.12], [0.586, 2.57, 6.493], [8.041, 3.951, 12.077], [6.732, 8.081, 6.633], [9.303, 9.555, 10.695], [4.703, 7.988, 10.254], [8.781, 9.39, 22.501], [5.282, 6.667, 22.701], [1.783, 8.142, 24.086], [5.351, 5.252, 18.776], [3.524, 1.746, 24.51], [0.029, 0.305, 22.98], [5.275, 4.138, 22.504], [0.029, 5.554, 22.987], [8.862, 0.372, 18.653], [5.284, 8.141, 24.091], [5.128, 2.592, 18.74], [2.542, 7.377, 17.265], [7.03, 0.303, 22.988], [0.038, 0.03, 20.828], [7.028, 1.743, 24.515], [7.077, 2.815, 20.414], [0.032, 9.437, 24.454], [1.78, 6.667, 22.698], [0.423, 0.35, 17.136], [8.766, 4.033, 20.4], [1.778, 1.418, 22.694], [10.235, 7.922, 20.759], [8.776, 2.89, 24.091], [1.59, 9.28, 20.35], [3.545, 10.334, 20.828], [0.08, 3.433, 16.852], [6.958, 1.498, 18.75], [7.15, 5.581, 17.181], [1.776, 2.889, 24.088], [7.035, 9.437, 24.464], [8.85, 5.652, 19.113], [0.093, 5.241, 20.899], [3.531, 6.997, 24.51], [0.397, 8.715, 18.58], [3.568, 5.214, 20.725], [5.266, 3.886, 20.375], [10.472, 1.999, 18.244], [3.458, 6.269, 18.86], [0.028, 1.742, 24.511], [3.53, 5.554, 22.985], [8.781, 6.668, 22.7], [3.647, 1.267, 19.25], [1.756, 3.794, 20.394], [8.779, 1.42, 22.698], [0.228, 6.642, 19.265], [3.528, 4.837, 17.165], [3.534, 9.44, 24.462], [0.033, 6.995, 24.515], [10.216, 6.058, 17.038], [8.845, 9.356, 20.336], [5.287, 9.388, 22.505], [5.28, 1.416, 22.701], [6.941, 5.346, 20.8], [8.783, 8.141, 24.088], [7.029, 5.553, 22.989], [10.412, 2.811, 20.202], [2.201, 7.437, 19.974], [3.529, 0.304, 22.984], [7.019, 4.186, 24.465], [1.786, 9.388, 22.501], [8.605, 3.172, 18.403], [5.276, 2.891, 24.09], [7.119, 0.082, 20.788], [1.926, 2.286, 18.797], [5.501, 9.284, 20.401], [8.77, 4.14, 22.507], [7.034, 6.993, 24.516], [1.776, 4.138, 22.504], [6.944, 6.629, 19.148], [0.022, 4.185, 24.461], [3.525, 4.188, 24.462], [3.546, 2.656, 20.742], [5.404, 0.098, 18.875], [5.332, 4.973, 16.521], [9.488, 9.44, 17.196], [7.171, 8.066, 20.574], [2.785, 7.528, 13.036], [4.857, 6.362, 15.468], [3.099, 9.659, 15.678], [8.467, 10.011, 15.718], [8.975, 4.638, 17.002], [7.146, 2.022, 14.693], [1.635, 5.154, 18.894], [6.397, 10.248, 14.244], [0.659, 9.003, 12.459], [4.606, 8.37, 14.198], [7.053, 1.704, 16.83], [1.696, 5.408, 15.733], [0.279, 8.58, 16.057], [8.482, 4.29, 15.263], [2.546, 10.083, 18.579], [7.872, 5.93, 13.302], [7.196, 7.764, 14.907], [5.588, 3.632, 15.316], [1.928, 9.165, 16.952], [8.349, 8.308, 18.325]]}, "structure_after_r2SCAN": {"cell_angstrom": [10.5, 10.5, 30.0], "elements": "O Si O O Si O O O Si O O O Si Si O O Si O O Si Si Si O O O O O O O Si Si O O Si O Si Si O Si O O O O O O O Si O O Si O Si O Si O Si O O O Si O O O Si O O Si Si O O O O O O Hf O O Hf O Hf O Hf O O Hf O O O O O O Hf O O Hf Hf O O Hf O Hf O O O O O O Hf Hf Hf O Hf O Hf Hf O Hf O O O O Hf O O O Hf Hf O O Hf O O O Hf O O Hf O O O Hf O O O O Ta Ta O O O O O Ta La O O O La O La O O O La O O Ta O", "tags": "111010011110011110000000011011011100110100001000111110100110100100001011222122221211212122112121111122112111112221121122112212211222121112221221111111111111111111111111", "positions_angstrom": [[8.709, 8.904, 13.008], [9.833, 9.684, 12.149], [5.94, 6.096, 9.403], [5.727, 4.44, 7.572], [6.092, 8.172, 11.09], [9.86, 3.636, 6.172], [4.069, 10.345, 7.911], [7.551, 7.692, 10.506], [0.607, 1.734, 11.985], [6.813, 3.735, 9.823], [5.345, 7.792, 18.616], [3.89, 1.062, 5.568], [5.192, 7.603, 6.356], [5.992, 0.82, 11.083], [0.919, 5.116, 10.499], [3.226, 5.806, 9.416], [1.663, 6.242, 9.608], [2.062, 2.992, 5.921], [9.553, 6.292, 6.33], [6.739, 4.906, 8.73], [4.602, 10.347, 6.366], [10.162, 10.208, 6.798], [0.714, 2.523, 8.108], [4.682, 3.587, 5.484], [3.867, 2.398, 7.827], [6.288, 9.766, 11.225], [2.104, 1.41, 12.517], [0.279, 1.008, 6.001], [9.037, 2.412, 9.703], [8.5, 8.645, 9.605], [3.622, 2.554, 6.207], [1.791, 7.598, 10.544], [4.744, 1.189, 12.068], [7.793, 9.346, 14.301], [6.201, 0.14, 6.533], [4.479, 6.776, 9.2], [2.139, 8.329, 11.988], [0.674, 1.268, 10.445], [4.22, 1.172, 8.853], [3.162, 1.082, 10.057], [7.399, 4.626, 5.596], [4.439, 8.884, 5.658], [8.222, 4.952, 8.043], [5.248, 6.187, 5.562], [5.673, 1.219, 9.542], [1.017, 6.368, 8.038], [5.783, 4.693, 5.98], [9.318, 7.638, 8.666], [10.253, 5.896, 12.78], [0.744, 4.793, 12.125], [3.196, 9.587, 11.822], [3.251, 0.696, 11.633], [9.938, 0.759, 12.636], [8.778, 4.847, 6.497], [5.988, 7.404, 12.473], [7.301, 9.563, 7.036], [8.658, 9.953, 6.257], [0.162, 3.244, 12.184], [2.077, 4.748, 13.023], [10.303, 7.266, 7.422], [7.277, 1.688, 11.512], [10.142, 0.188, 8.352], [4.367, 7.405, 7.727], [7.922, 3.031, 10.758], [7.586, 9.566, 8.638], [0.325, 8.695, 6.768], [10.347, 1.604, 9.12], [0.586, 2.57, 6.493], [8.11, 3.997, 12.021], [6.732, 8.081, 6.633], [9.388, 9.542, 10.605], [4.713, 7.992, 10.24], [9.074, 9.475, 21.934], [5.575, 6.752, 22.133], [2.075, 8.226, 23.518], [5.605, 5.337, 18.231], [3.816, 1.83, 23.942], [0.321, 0.39, 22.412], [5.568, 4.223, 21.936], [0.321, 5.639, 22.419], [9.16, 0.415, 18.134], [5.577, 8.225, 23.523], [5.422, 2.712, 18.155], [3.072, 7.683, 16.584], [7.322, 0.388, 22.42], [0.335, 0.132, 20.252], [7.32, 1.828, 23.948], [7.339, 2.915, 19.901], [0.325, 9.521, 23.886], [2.072, 6.752, 22.131], [0.713, 0.441, 16.621], [9.047, 4.114, 19.857], [2.071, 1.502, 22.126], [10.547, 8.041, 20.186], [9.069, 2.975, 23.523], [1.88, 9.37, 19.792], [3.846, 10.432, 20.271], [0.297, 3.432, 16.365], [7.246, 1.595, 18.22], [7.431, 5.582, 16.694], [2.069, 2.974, 23.52], [7.328, 9.522, 23.896], [9.15, 5.709, 18.546], [0.384, 5.351, 20.338], [3.824, 7.082, 23.942], [0.746, 8.781, 17.992], [3.852, 5.323, 20.158], [5.549, 3.984, 19.821], [10.744, 2.058, 17.774], [3.747, 6.394, 18.246], [0.321, 1.827, 23.944], [3.822, 5.639, 22.417], [9.074, 6.752, 22.132], [3.936, 1.388, 18.695], [2.058, 3.917, 19.822], [9.071, 1.505, 22.13], [0.509, 6.726, 18.698], [3.759, 5.06, 16.575], [3.827, 9.524, 23.894], [0.326, 7.079, 23.947], [10.536, 6.138, 16.496], [9.118, 9.438, 19.796], [5.58, 9.472, 21.937], [5.572, 1.501, 22.134], [7.23, 5.448, 20.235], [9.076, 8.226, 23.52], [7.322, 5.637, 22.421], [10.713, 2.921, 19.698], [2.501, 7.547, 19.364], [3.822, 0.388, 22.416], [7.312, 4.27, 23.897], [2.078, 9.473, 21.933], [8.884, 3.229, 17.939], [5.569, 2.976, 23.522], [7.394, 0.171, 20.235], [2.209, 2.399, 18.276], [5.78, 9.378, 19.824], [9.063, 4.224, 21.939], [7.326, 7.078, 23.948], [2.069, 4.223, 21.937], [7.226, 6.71, 18.58], [0.314, 4.27, 23.893], [3.818, 4.273, 23.894], [3.854, 2.756, 20.191], [5.687, 0.191, 18.311], [5.61, 4.924, 16.052], [9.805, 9.501, 16.691], [7.452, 8.16, 20.005], [2.748, 7.518, 13.241], [5.333, 6.278, 14.893], [3.319, 10.105, 15.148], [8.791, 10.208, 15.263], [9.321, 4.693, 16.53], [7.495, 2.169, 14.17], [1.927, 5.28, 18.33], [6.578, 10.326, 13.946], [0.747, 9.024, 12.415], [4.871, 8.493, 14.25], [7.426, 1.794, 16.342], [2.022, 5.863, 14.906], [0.6, 8.688, 15.495], [8.714, 4.37, 14.817], [2.817, 10.229, 18.053], [8.028, 6.105, 13.198], [7.325, 7.967, 14.926], [5.807, 3.56, 14.868], [2.211, 9.4, 16.384], [8.707, 8.339, 17.808]]}, "run_times": ["melt and quench of 2 cells with the learned potential PET-MAD, 64 runs (168 atoms): 2,310 to 6,753 s each on 4 vCPUs (AMD EPYC, Intel Xeon).", "r²SCAN relaxation, 128 runs (168 atoms): 128 to 709 s each on 16 vCPUs (AMD EPYC, Intel Xeon).", "HSE06 single point, 4 runs (168 atoms): 451 to 754 s each on 16 vCPUs (AMD EPYC)."]}